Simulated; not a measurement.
{"formula": "Sc4Pd7Ge6", "space_group": "Im-3m", "property": "plasma frequency and Fermi velocity", "method": {"name": "r²SCAN", "program": "The DFT code and BoltzTraP2 26.3.1", "known_error": "In our tests on 28 metals, its plasma frequencies missed the measured ones by 13% in the median and were mostly too high, most of all in the magnets Fe and FeSn, at 1.7 and 2.6 times the measured."}, "notes": ["BoltzTraP2 interpolated the bands from 511 irreducible k-points. The sums over the Fermi surface are at 300 K, without spin–orbit coupling. The plasma frequency is Drude's, unscreened. All electrons are taken to have one mean free path λ, which isn't calculated. Correlations that make electrons heavier are left out."], "values": {"plasma_frequency_eV": 2.57, "rms_fermi_velocity_1e5_m_per_s": 2.72, "resistivity_times_mean_free_path_1e-16_ohm_m2": 22.2}, "structure": {"cell": {"a": 8.265}, "sites": [["Sc", "8c", 0.25, 0.25, 0.25], ["Pd", "2a", 0, 0, 0], ["Pd", "12d", 0.25, 0, 0.5], ["Ge", "12e", 0.3141, 0, 0]], "relaxed_in": "r²SCAN", "starting_structure": "a calculated one from the Alexandria database"}, "ground_state": {"method": "r²SCAN", "program": "dft", "energy_above_hull_meV_per_atom": 21, "magnetic_order": "none"}, "notes_on_the_results": {"notes": ["On their own k-mesh, these sums have 0.57 states per eV and atom at the Fermi level."]}, "run_times": {"this_property": ["r²SCAN single point with band energies (17 atoms, 6×6×6 k-mesh, bands at 20 k-points): 21 s on 4 vCPUs (AMD EPYC).", "r²SCAN single point with band energies, 8 runs (17 atoms, 6×6×6 k-mesh): from 8 s (bands at 35 k-points) to 39 s (bands at 320 k-points) on 16 vCPUs (AMD EPYC), summing to 3.6 min.", "BoltzTraP2, band interpolation and Boltzmann transport, 5 runs (17 atoms, 6 bands): from 3 s (20 irreducible k-points) to 7 s (511 irreducible k-points) on 4 vCPUs (AMD EPYC), summing to 19 s.", "Together these used 60 vCPU-minutes."]}}